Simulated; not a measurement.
{"material": "A free film of monoclinic (P2₁/c) Hf0.5Zr0.5O2 with (010) faces, 6 layers of cations thick, in a 1×2 cell, at its crystal's own lattice, bare", "series": ["A free film of monoclinic (P2₁/c) Hf0.5Zr0.5O2 with (010) faces, 6 layers of cations thick, at its crystal's own lattice, bare. What changes is the cell, in which a larger one allows more reconstructions.", "A free film of a compound in the phase monoclinic (P2₁/c) with (010) faces, 6 layers of cations thick, in a 1×2 cell, at its crystal's own lattice, bare. What changes is the compound."], "method": "Plane-wave PAW DFT in VASP 6.6.1, with static nuclei and a 600 eV cutoff, on a neutral periodic film of Zr12Hf12O48 with 14 Å of vacuum and a dipole correction. It was cut from the crystal's r²SCAN+rVV10 structure (indexed on a cell of 5.107, 5.209 and 5.268 Å at 90.0°, 99.2° and 90.0°), with a face of 5.107 × 10.537 Å at 80.8°. Hf and Zr fill alternate planes, which cross the film. Energies are on a 2×1 k-mesh that is shifted off Γ. Levels are on a 2×1 one with Γ, which can miss a band's edge, and so are HSE06's energies, as differences from r²SCAN+rVV10's. One-shot HSE06 is HSE06's energy and levels on r²SCAN+rVV10's orbitals, without self-consistency. There is no vibrational energy, substrate or electrode. The learned potential PET-MAD, with an electrostatic term of ours, relaxed 2197 arrangements of a face on 4 cuts of the crystal, with the inside held, and then 51 whole films. With its steps, r²SCAN+rVV10 relaxed 1 structure. No larger cell was searched, and no other phase unless the film fell into it. Every atom was free, with no symmetry. The other functionals' values are single points on that structure and on its crystal's. By our own marks, a film keeps its phase if at most a twentieth of its middle layers' bonds break, as few are new, and as vectors they lie within 0.42 Å of the crystal's on average. A bond that moves by over 1.2 Å counts as broken.", "known_errors": ["r²SCAN+rVV10's bare surface energies, as means over Wulff shapes, against 17 measured on oxides, nearly all by calorimetry on powders: 28% off on average (our mark is 25%), and 7 are too large in size; the changes between them are 79% off (mark 50%), and 37 of 49 go the right way. This missed our marks. The measurements disagree too: monoclinic ZrO2 has 3.45 J/m² by its heat of solution (Radha et al., 2009), and 1.93 by that of adsorbing water (Drazin and Castro, 2015).", "r²SCAN+rVV10's shifts of the outer atoms, against 18 from diffraction on TiO2, Al2O3, MgO and ZnO: 64% off on average (our mark is 40%), and 12 are too large in size; 16 of 18 have the right sign. This missed our marks.", "The crystals' ionisation energies in HSE06, one-shot or self-consistent, against 9 from photoemission on oxides and GaN: 7% off on average (our mark is 10%), and 3 are too large in size; the changes between them are 71% off (mark 50%), and 24 of 27 go the right way. This missed our marks.", "A search with twice the effort, from another seed, found a lower form, by over 0.02 J/m², in 0 of 40 bare films that keep their phase. The largest gain was 0.00 J/m², or 0% of their mean surface energy.", "The records give the forms so found, but a film with no such start may have missed as much.", "In PBEsol, Quantum ESPRESSO's energies for each area differ from VASP's by 1.1% on average, in 82 of our bare films.", "On average over the 306 of our bare Hf0.5Zr0.5O2 films that had both, one-shot HSE06 differs from self-consistent HSE06 by 0.2% in the energy for each area, +0.05 eV (+0.6%) in the ionisation energy and +0.13 eV (+2.4%) in the gap."], "thickness_at_the_crystal's_density_nm": 1.56, "r²SCAN+rVV10_phase": "Of the 84 bonds that its middle has as cut, it has broken 4, and it has made 0 new. As vectors they lie 0.29 Å from the crystal's. The coordination there is 6.5. So it keeps its phase.", "energies": {"about": "The film's energy over that of its crystal, for the area of its two faces, so it's their mean.", "surface_energy_J_per_m2": {"r²SCAN+rVV10": 1.688, "r²SCAN": 1.464, "PBEsol": 1.396, "LDA": 1.648, "one-shot HSE06": 1.354, "HSE06": 1.354, "spread_as_percent_of_the_main_value": 20}, "the_compound's_usual_phase": "monoclinic (P2₁/c)", "the_film's_energy_over_that_phase's_crystal_meV_per_cation": {"r²SCAN+rVV10": 466.3, "r²SCAN": 404.6, "PBEsol": 385.7, "LDA": 455.2, "one-shot HSE06": 374.2, "HSE06": 374.0}}, "r²SCAN+rVV10_stress": {"about": "The film's stress beyond its crystal's, as the mean of its two faces. It's positive where a face would shrink, and x is along the cell's first axis.", "surface_stress_N_per_m": {"xx": 0.84, "yy": 4.83, "xy": 0.38}}, "levels_eV": {"the_top's_vacuum_over_the_bottom's": {"r²SCAN+rVV10": -0.02, "r²SCAN": -0.02, "PBEsol": -0.02, "LDA": -0.02, "HSE06": -0.02}, "about_the_edges": "Against the vacuum beside each face. The film's own edges are its last filled and first empty levels, wherever in the film they lie. The crystal's edges are those of the bulk, placed by the mean potential at the middle layers' cations, so they leave out surface states and confinement.", "the_film's_own_edges": {"r²SCAN+rVV10": {"top": {"ionisation_energy": 8.24, "electron_affinity": 4.13}, "bottom": {"ionisation_energy": 8.26, "electron_affinity": 4.15}, "gap": 4.12}, "one-shot HSE06": {"top": {"ionisation_energy": 8.99, "electron_affinity": 3.66}, "bottom": {"ionisation_energy": 9.01, "electron_affinity": 3.68}, "gap": 5.33}, "HSE06": {"top": {"ionisation_energy": 9.0, "electron_affinity": 3.77}, "bottom": {"ionisation_energy": 9.03, "electron_affinity": 3.79}, "gap": 5.24}}, "the_crystal's_edges": {"r²SCAN+rVV10": {"top": {"ionisation_energy": 8.16, "electron_affinity": 3.89}, "bottom": {"ionisation_energy": 8.18, "electron_affinity": 3.91}, "gap": 4.27}, "one-shot HSE06": {"top": {"ionisation_energy": 8.89, "electron_affinity": 3.44}, "bottom": {"ionisation_energy": 8.91, "electron_affinity": 3.46}, "gap": 5.45}, "HSE06": {"top": {"ionisation_energy": 8.9, "electron_affinity": 3.55}, "bottom": {"ionisation_energy": 8.92, "electron_affinity": 3.57}, "gap": 5.35}}}, "r²SCAN+rVV10_structure": {"about": "Coordinations are Hoppe's effective ones, with their weighted bond lengths. An anion's charge is Bader's, with its hydrogens'. A face's anions are those down to 1.2 Å under its outer layer of cations.", "space_group_within_0.05_A": "P1", "its_cut_leaves_two_like_faces": true, "the_crystal": {"coordination": 6.7, "bond_A": 2.134, "bader_charge_e": 2.66, "anions": ["8 O on 3 cations at 2.09 Å, -1.31 e", "8 O on 4 cations at 2.20 Å, -1.36 e"]}, "layers_of_cations_from_the_top": {"coordination": [5.3, 6.5, 6.5, 6.6, 6.5, 5.2], "bond_A": [2.086, 2.136, 2.126, 2.127, 2.136, 2.082], "bader_charge_e": [2.62, 2.65, 2.66, 2.66, 2.65, 2.62]}, "spacings_between_them_A": [2.397, 2.654, 2.585, 2.657, 2.395], "their_changes_from_the_crystal's_percent": [-8.0, 1.9, -0.7, 2.0, -8.0], "each_face's_anions_and_any_foreign_ones_inside": {"top": ["4 O on 2 cations at 1.98 Å, -1.24 e", "4 O on 4 cations at 2.23 Å, -1.37 e"], "bottom": ["4 O on 2 cations at 1.98 Å, -1.24 e", "4 O on 4 cations at 2.23 Å, -1.37 e"]}, "cell_A": [[5.107, 0.0, 0.0], [1.684, 10.402, 0.0], [0.0, 0.0, 28.8]], "fractional_positions": {"O": "0.4941 0.2495 0.7568; 0.4941 0.7495 0.7568; 0.0034 0.4966 0.7565; 0.0034 0.9966 0.7565; 0.9975 0.2505 0.6930; 0.9975 0.7505 0.6930; 0.5010 0.9952 0.6918; 0.5010 0.4952 0.6918; 0.5068 0.2462 0.6668; 0.5068 0.7462 0.6668; 0.9957 0.5050 0.6650; 0.9957 0.0050 0.6650; 0.0954 0.3047 0.6048; 0.0954 0.8047 0.6048; 0.5389 0.5082 0.5975; 0.5389 0.0082 0.5975; 0.6067 0.2677 0.5805; 0.6067 0.7677 0.5805; 0.0642 0.0697 0.5771; 0.0642 0.5697 0.5771; 0.9367 0.4211 0.5152; 0.9367 0.9211 0.5152; 0.4446 0.0132 0.5031; 0.4446 0.5132 0.5031; 0.4440 0.7656 0.4972; 0.4440 0.2656 0.4972; 0.9323 0.1729 0.4840; 0.9323 0.6729 0.4840; 0.0580 0.3194 0.4214; 0.0580 0.8194 0.4214; 0.6152 0.5202 0.4210; 0.6152 0.0202 0.4210; 0.5375 0.2620 0.4025; 0.5375 0.7620 0.4025; 0.1052 0.0512 0.3941; 0.1052 0.5512 0.3941; 0.9959 0.2547 0.3345; 0.9959 0.7547 0.3345; 0.5155 0.4909 0.3338; 0.5155 0.9909 0.3338; 0.4995 0.2461 0.3081; 0.4995 0.7461 0.3081; 0.0050 0.4946 0.3066; 0.0050 0.9946 0.3066; 0.5045 0.9955 0.2432; 0.5045 0.4955 0.2432; 0.9990 0.2441 0.2432; 0.9990 0.7441 0.2432", "Zr": "0.7479 0.1223 0.7213; 0.7479 0.6223 0.7213; 0.2432 0.1272 0.6361; 0.2432 0.6272 0.6361; 0.7280 0.1125 0.5373; 0.7280 0.6125 0.5373; 0.2837 0.1478 0.4475; 0.2837 0.6478 0.4475; 0.7518 0.1161 0.3630; 0.7518 0.6161 0.3630; 0.2536 0.1208 0.2787; 0.2536 0.6208 0.2787", "Hf": "0.2503 0.3734 0.7190; 0.2503 0.8734 0.7190; 0.7483 0.3672 0.6378; 0.7483 0.8672 0.6378; 0.2843 0.3969 0.5523; 0.2843 0.8969 0.5523; 0.7286 0.3623 0.4626; 0.7286 0.8623 0.4626; 0.2441 0.3748 0.3627; 0.2441 0.8748 0.3627; 0.7520 0.3694 0.2806; 0.7520 0.8694 0.2806"}}, "run_times": ["a crystal's r²SCAN+rVV10 relaxation in VASP, with steps from PET-MAD, 5 runs (12 to 24 atoms): 246 to 776 s each on 16 vCPUs (AMD EPYC, Intel Xeon).", "a search of the faces with the learned potential PET-MAD, 7 runs (36 to 72 atoms): 128 to 718 s each on 16 vCPUs (AMD EPYC, Intel Xeon).", "a film's r²SCAN+rVV10 relaxation in VASP, with steps from PET-MAD, 2 runs (36 to 72 atoms): 516 to 979 s each on 16 vCPUs (AMD EPYC, Intel Xeon).", "relaxations with the learned potential PET-MAD, 3 runs (36 to 72 atoms): 21 to 29 s each on 8 vCPUs (AMD EPYC, Intel Xeon).", "a film's single points in VASP, in r²SCAN+rVV10, r²SCAN, PBEsol and the LDA, with Bader's charges by critic2 (72 atoms): 2,289 s on 16 vCPUs (AMD EPYC).", "a film's one-shot HSE06 single point in VASP, after one in r²SCAN+rVV10 (72 atoms): 1,288 s on 16 vCPUs (Intel Xeon).", "a film's HSE06 single point in VASP, after one in r²SCAN+rVV10 (72 atoms): 6,307 s on 32 vCPUs (Intel Xeon).", "a crystal's single points in VASP, in r²SCAN+rVV10, r²SCAN, PBEsol and the LDA, with Bader's charges by critic2 (24 atoms): 357 s on 8 vCPUs (Intel Xeon).", "a crystal's one-shot HSE06 single point in VASP, after one in r²SCAN+rVV10 (24 atoms): 150 s on 16 vCPUs (Intel Xeon).", "a crystal's HSE06 single point in VASP, after one in r²SCAN+rVV10, 2 runs (12 to 24 atoms): 929 to 1,079 s each on 32 vCPUs (AMD EPYC).", "a crystal's single points in VASP, in r²SCAN+rVV10, r²SCAN, PBEsol and the LDA, with Bader's charges by critic2 (12 atoms): 322 s on 16 vCPUs (AMD EPYC).", "a crystal's one-shot HSE06 single point in VASP, after one in r²SCAN+rVV10 (12 atoms): 210 s on 8 vCPUs (AMD EPYC)."]}